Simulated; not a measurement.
{"formula": "C19H15FO2", "space_group": "P-1", "property": "band gap", "method": {"name": "HSE06, without phonons or spin–orbit coupling, but for the values that name the coupling", "program": "dft", "known_error": ""}, "notes": ["Coordinates of k are in the reciprocal axes of the conventional cell."], "structure": {"cell": {"a": 7.439, "b": 10.08, "c": 10.57, "alpha": 114.09, "beta": 92.22, "gamma": 102.49}, "sites": [["C", "2i", 0.0047, 0.4887, 0.2227], ["C", "2i", 0.0248, 0.2316, 0.4087], ["C", "2i", 0.0341, 0.9245, 0.7123], ["C", "2i", 0.0418, 0.894, 0.0709], ["C", "2i", 0.0535, 0.6191, 0.7217], ["C", "2i", 0.0829, 0.3516, 0.3554], ["C", "2i", 0.0874, 0.0265, 0.192], ["C", "2i", 0.1272, 0.4875, 0.8603], ["C", "2i", 0.1375, 0.1973, 0.9597], ["C", "2i", 0.1694, 0.2355, 0.5179], ["C", "2i", 0.193, 0.5703, 0.2512], ["C", "2i", 0.2102, 0.0263, 0.7408], ["C", "2i", 0.2457, 0.6921, 0.7472], ["C", "2i", 0.2615, 0.1585, 0.8648], ["C", "2i", 0.2647, 0.4337, 0.3796], ["C", "2i", 0.3108, 0.5638, 0.8862], ["C", "2i", 0.32, 0.5441, 0.3296], ["C", "2i", 0.3412, 0.0057, 0.6365], ["C", "2i", 0.371, 0.6659, 0.8276], ["H", "2i", 0.0794, 0.406, 0.9017], ["H", "2i", 0.0966, 0.7472, 0.5394], ["H", "2i", 0.1047, 0.1602, 0.563], ["H", "2i", 0.1452, 0.8663, 0.0015], ["H", "2i", 0.1788, 0.2995, 0.056], ["H", "2i", 0.217, 0.3485, 0.6021], ["H", "2i", 0.2341, 0.6531, 0.2099], ["H", "2i", 0.2893, 0.1991, 0.4724], ["H", "2i", 0.2965, 0.7699, 0.7025], ["H", "2i", 0.3697, 0.4113, 0.4364], ["H", "2i", 0.3992, 0.2314, 0.8838], ["H", "2i", 0.4105, 0.5435, 0.9493], ["H", "2i", 0.4127, 0.9205, 0.3927], ["H", "2i", 0.4646, 0.6063, 0.3514], ["H", "2i", 0.5166, 0.7237, 0.8452], ["O", "2i", 0.2912, 0.9233, 0.5106], ["O", "2i", 0.4873, 0.9119, 0.3127], ["F", "2i", 0.2613, 0.1147, 0.2162]], "relaxed_in": "r²SCAN+rVV10", "starting_structure": "a measured one from the Crystallography Open Database"}, "values": {"band_gap_eV": 3.56, "gap_type": "direct", "valence_top_at": "zone-boundary point k = (0.5, −0.5, 0)", "conduction_bottom_at": "zone-boundary point k = (0.5, −0.5, 0)", "least_direct_gap_eV": 3.56, "band_gap_with_spin_orbit_eV": 3.56}, "ground_state": {"method": "r²SCAN+rVV10", "program": "dft", "energy_above_hull_meV_per_atom": 177, "band_gap_eV": 2.87, "magnetic_order": "none"}, "notes_on_the_results": {"notes": ["The conduction bands are as low at a point near k = (0.13, −0.19, 0.45), to within 0.01 eV.", "Spin–orbit coupling doesn't change the gap in r²SCAN on this structure, and so is taken not to change HSE06's.", "The remaining notes are on the crystal's structure and ground state.", "Its volume ends 7% smaller than in the measured structure from which it began. The calculation leaves out thermal and zero-point expansion."]}, "run_times": {"this_property": ["HSE06 single point with band energies (74 atoms, 12 k-points, bands at 5 k-points): 32 s on 32 vCPUs (AMD EPYC).", "r²SCAN single point, 2 runs (74 atoms): 8 s (12 k-points) and 29 s (72 k-points) on 16 vCPUs (AMD EPYC).", "r²SCAN single point with band energies, 3 runs (74 atoms, 12 k-points): from 15 s (bands at 15 k-points) to 26 s (bands at 66 k-points) on 16 vCPUs (AMD EPYC), summing to 59 s.", "r²SCAN+SOC single point with band energies (74 atoms, 12 k-points, with a search for the band edges over many further k-points): 29 s on 16 vCPUs (AMD EPYC).", "Together these used 50 vCPU-minutes.", "Of these, the runs added for a study of the band edges with spin–orbit coupling (methods run: r²SCAN, r²SCAN+SOC) used 33 vCPU-minutes.", "A calculation may also rest on runs that weren't added for it."]}}